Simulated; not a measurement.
{"series": "Permittivity and gap: rutile TiO₂ with 2 Ga for Ti and 1 O vacancy in 8 formula units, in the lowest arrangement found, as a (hkl) film clamped to the lattice of SnO₂", "what_changes": "the film's plane", "about": "These values are gathered from the members' own records, and the series may have further members that aren't given here. A pair of members is compared in the methods that have both. The methods disagree on it if two put it in opposite orders, each by more than any stated margin, and it's otherwise too close to tell if one is within that margin. Signs are counted likewise. A percentage is null where the mean size is within the margin. Agreement between methods doesn't show that they're right.", "quantities": [{"quantity": "1000 over the static permittivity normal to the film", "methods_and_checks": ["DFT in VASP at 0 K, in small ordered cells, from structures that the learned potential PET-MAD proposed. Each functional has its own relaxations. A ferroelectric cell's permittivity is that of one frozen domain. So a dopant or strain that makes it more polar can lower it here, and yet raise it at room temperature, by bringing the Curie point nearer. No such permittivity has a check against measurements. Of the checks against measurements that bear on such cells, r²SCAN+rVV10 passed 1 and missed 4, as the members' records say. It missed the check of changes with doping and alloying. A doped cell is one arrangement in one shape of cell, either of which can decide the sign of a change. Undoped rutile TiO₂ is much too soft here. Its permittivity in r²SCAN+rVV10 is about 270 along a and 440 along c, against a measured 90 and 167 at room temperature, and 115 and 251 at 4 K (Samara and Peercy). So it probably turns polar too readily with strain or dopants. In PBEsol even the stress-free crystal distorts, by its vibration at (½, ½, ¼), which the real one doesn't."], "members": [{"member": "(101)", "note": "As the cell repeats, its added Ga atoms form endless rows of sites under 4.7 Å apart. By formal charges, its ions' shifts give a polarisation in µC/cm² of 20.7 in r²SCAN+rVV10, 24.9 in PBEsol and 21.9 in the LDA. Since the film keeps the shear of its dopants' order, lengths in its plane differ by up to 1.3% in r²SCAN+rVV10 from those of an unsheared film on that electrode, whose permittivity could differ by tens of percent. Its own record lists a doubt.", "PBEsol": 18.5, "LDA": 17.2}, {"member": "(110)", "note": "As the cell repeats, its added Ga atoms form endless rows of sites under 4.7 Å apart. By formal charges, its ions' shifts give a polarisation in µC/cm² of 25.7 in r²SCAN+rVV10, 27.8 in PBEsol and 27.2 in the LDA. Since the film keeps the shear of its dopants' order, lengths in its plane differ by up to 1.6% in r²SCAN+rVV10 from those of an unsheared film on that electrode, whose permittivity could differ by tens of percent. Its own record lists a doubt.", "r²SCAN+rVV10": 29.7, "PBEsol": 28.6, "LDA": 30.9}]}, {"quantity": "1000 over the mean static permittivity", "methods_and_checks": ["DFT in VASP at 0 K, in small ordered cells, from structures that the learned potential PET-MAD proposed. Each functional has its own relaxations. A ferroelectric cell's permittivity is that of one frozen domain. So a dopant or strain that makes it more polar can lower it here, and yet raise it at room temperature, by bringing the Curie point nearer. No such permittivity has a check against measurements. Of the checks against measurements that bear on such cells, r²SCAN+rVV10 passed 1 and missed 4, as the members' records say. It missed the check of changes with doping and alloying. A doped cell is one arrangement in one shape of cell, either of which can decide the sign of a change. Undoped rutile TiO₂ is much too soft here. Its permittivity in r²SCAN+rVV10 is about 270 along a and 440 along c, against a measured 90 and 167 at room temperature, and 115 and 251 at 4 K (Samara and Peercy). So it probably turns polar too readily with strain or dopants. In PBEsol even the stress-free crystal distorts, by its vibration at (½, ½, ¼), which the real one doesn't."], "members": [{"member": "(101)", "note": "As the cell repeats, its added Ga atoms form endless rows of sites under 4.7 Å apart. By formal charges, its ions' shifts give a polarisation in µC/cm² of 20.7 in r²SCAN+rVV10, 24.9 in PBEsol and 21.9 in the LDA. Since the film keeps the shear of its dopants' order, lengths in its plane differ by up to 1.3% in r²SCAN+rVV10 from those of an unsheared film on that electrode, whose permittivity could differ by tens of percent. Its own record lists a doubt.", "r²SCAN+rVV10": 12.9, "PBEsol": 16.8, "LDA": 13.9}, {"member": "(110)", "note": "As the cell repeats, its added Ga atoms form endless rows of sites under 4.7 Å apart. By formal charges, its ions' shifts give a polarisation in µC/cm² of 25.7 in r²SCAN+rVV10, 27.8 in PBEsol and 27.2 in the LDA. Since the film keeps the shear of its dopants' order, lengths in its plane differ by up to 1.6% in r²SCAN+rVV10 from those of an unsheared film on that electrode, whose permittivity could differ by tens of percent. Its own record lists a doubt.", "r²SCAN+rVV10": 26.3, "PBEsol": 26.2, "LDA": 22.8}], "agreement": {"margin": 0.4, "all methods": {"on_each_member's_sign": {"agree": 2, "disagree": 0}, "on_each_pair's_order": {"agree": 1, "disagree": 0}}, "PBEsol against r²SCAN+rVV10": {"on_each_member's_sign": {"agree": 2, "disagree": 0}, "on_each_pair's_order": {"agree": 1, "disagree": 0}, "mean_difference": 1.9, "mean_absolute_difference_as_percent_of_the_mean_size": 10.2, "mean_absolute_difference_in_changes_between_members_as_percent_of_their_mean_size": 29.9}, "LDA against r²SCAN+rVV10": {"on_each_member's_sign": {"agree": 2, "disagree": 0}, "on_each_pair's_order": {"agree": 1, "disagree": 0}, "mean_difference": -1.25, "mean_absolute_difference_as_percent_of_the_mean_size": 11.5, "mean_absolute_difference_in_changes_between_members_as_percent_of_their_mean_size": 33.6}}}, {"quantity": "the permittivity between fields of ±1 MV/cm normal to the film", "methods_and_checks": ["DFT in VASP at 0 K, in small ordered cells, from structures that the learned potential PET-MAD proposed. Each functional has its own relaxations. Of the checks against measurements that bear on such cells, r²SCAN+rVV10 passed none and missed 1, as the members' records say. A doped cell is one arrangement in one shape of cell, either of which can decide the sign of a change."], "members": [{"member": "(101)", "note": "As the cell repeats, its added Ga atoms form endless rows of sites under 4.7 Å apart. Since the film keeps the shear of its dopants' order, lengths in its plane differ by up to 1.3% in r²SCAN+rVV10 from those of an unsheared film on that electrode, whose permittivity could differ by tens of percent. Its own record lists a doubt.", "PBEsol": 54.9, "LDA": 60.9}, {"member": "(110)", "note": "As the cell repeats, its added Ga atoms form endless rows of sites under 4.7 Å apart. Since the film keeps the shear of its dopants' order, lengths in its plane differ by up to 1.6% in r²SCAN+rVV10 from those of an unsheared film on that electrode, whose permittivity could differ by tens of percent. Its own record lists a doubt.", "r²SCAN+rVV10": 33.5, "PBEsol": 34.7, "LDA": 32.3}]}, {"quantity": "the gap, in eV", "methods_and_checks": ["DFT in VASP at 0 K, in small ordered cells, from structures that the learned potential PET-MAD proposed. Each functional has its own relaxations, but for the hybrids and any G₀W₀, which are on the r²SCAN+rVV10 structures. Of the checks against measurements that bear on such cells, HSE06 passed 1 and missed none, as the members' records say. A doped cell is one arrangement in one shape of cell, either of which can decide the sign of a change."], "members": [{"member": "(101)", "note": "As the cell repeats, its added Ga atoms form endless rows of sites under 4.7 Å apart. Since the film keeps the shear of its dopants' order, lengths in its plane differ by up to 1.3% in r²SCAN+rVV10 from those of an unsheared film on that electrode, whose permittivity could differ by tens of percent. Its own record lists a doubt.", "r²SCAN+rVV10": 2.59, "PBEsol": 2.27, "LDA": 2.17, "HSE06": 3.82, "dielectric-dependent hybrid": 3.77}, {"member": "(110)", "note": "As the cell repeats, its added Ga atoms form endless rows of sites under 4.7 Å apart. Since the film keeps the shear of its dopants' order, lengths in its plane differ by up to 1.6% in r²SCAN+rVV10 from those of an unsheared film on that electrode, whose permittivity could differ by tens of percent. Its own record lists a doubt.", "r²SCAN+rVV10": 2.65, "PBEsol": 2.27, "LDA": 2.26, "HSE06": 3.93, "dielectric-dependent hybrid": 3.86}], "agreement": {"margin": 0.02, "all methods": {"on_each_member's_sign": {"agree": 2, "disagree": 0}, "on_each_pair's_order": {"agree": 0, "disagree": 0, "too_close_to_tell": 1}}, "PBEsol against r²SCAN+rVV10": {"on_each_member's_sign": {"agree": 2, "disagree": 0}, "on_each_pair's_order": {"agree": 0, "disagree": 0, "too_close_to_tell": 1}, "mean_difference": -0.35, "mean_absolute_difference_as_percent_of_the_mean_size": 13.4, "mean_absolute_difference_in_changes_between_members_as_percent_of_their_mean_size": 100.0}, "LDA against r²SCAN+rVV10": {"on_each_member's_sign": {"agree": 2, "disagree": 0}, "on_each_pair's_order": {"agree": 1, "disagree": 0}, "mean_difference": -0.405, "mean_absolute_difference_as_percent_of_the_mean_size": 15.5, "mean_absolute_difference_in_changes_between_members_as_percent_of_their_mean_size": 50.0}, "HSE06 against r²SCAN+rVV10": {"on_each_member's_sign": {"agree": 2, "disagree": 0}, "on_each_pair's_order": {"agree": 1, "disagree": 0}, "mean_difference": 1.26, "mean_absolute_difference_as_percent_of_the_mean_size": 47.9, "mean_absolute_difference_in_changes_between_members_as_percent_of_their_mean_size": 83.3}, "dielectric-dependent hybrid against r²SCAN+rVV10": {"on_each_member's_sign": {"agree": 2, "disagree": 0}, "on_each_pair's_order": {"agree": 1, "disagree": 0}, "mean_difference": 1.2, "mean_absolute_difference_as_percent_of_the_mean_size": 45.6, "mean_absolute_difference_in_changes_between_members_as_percent_of_their_mean_size": 50.0}}}]}